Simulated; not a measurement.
{"material": "amorphous SiO₂/largely crystalline HfO₂ with an oxide layer of 75% Li and 25% Y", "family": "dipole layers between amorphous silica and largely crystalline hafnia", "design": {"dopant": "Y", "codopant": "Li", "share": 75}, "added_cations_1e14_per_cm2": {"Li": 5.44, "Y": 1.81}, "method": "Learned potentials made this structure. NEP89 quenched the two films, and PET-MAD relaxed them, and then, with every mass set to 25 u, melted the middle of the stack at 5000 K, held it at 3200 K for 4.5 ps, cooled it to 1400 K in 9 ps and then to 100 K, and relaxed it. r²SCAN at 500 eV (PAW, Γ point, dipole correction) then relaxed it for up to 12 steps, towards 0.12 eV/Å. Atoms tagged 0 stayed where the potentials put them, and those tagged 2 moved as one body. The undoped stacks' and crystalline oxides' values were calculated beforehand in the DFT code, with the same PAW files. A threshold shift is the vacuum step of a blank, which is the same stack with a layer of HfO₂, less this stack's.", "check_against_measurements": "This method missed its check: for six elements, differences between mean shifts were 0.32 V off, where 0.25 was allowed and predicting no change gives 0.44. That supports a large change's direction, and not its size. The other quantities are unchecked. No measured shift was compared for Li. Measured with Y alone, in other stacks: −0.14 V for 0.1 nm of its oxide, and −0.22 V for 0.7 nm (Zheng et al., IEEE Transactions on Electron Devices, 2022).", "limits": "There is no silicon channel, gate metal or fixed charge, and the layer was put at the interface by hand. The potentials have no explicit long-range electrostatics. PET-MAD's energies favour large dipoles more than r²SCAN's do, so it probably exaggerates differences between layers. The slab's free faces can set its gap. The melt's height is fixed by an assumed volume for each oxide, which the added thickness mostly repeats.", "note": "This is one small glass. Its step scatters from glass to glass by 0.6 to 1.2 V, depending on the layer, so only the mean of many is a prediction. A state's shares are as the DFT code divides it among the atoms, and another division would give other shares.", "zero_of_the_shifts": "The blank only adds HfO₂ to HfO₂, which should shift nothing, yet its vacuum step lies 0.26 ± 0.05 V from that of the stack with no layer, for an unknown cause. So the zero of these shifts is unsure by about that much, and those from the blank were mostly more negative than the measured ones.", "threshold_shift_of_all_cells_V": {"mean": -0.751, "standard_error": 0.082, "cells": 127, "mean_from_the_stack_with_no_layer": -0.49}, "r2SCAN": {"vacuum_step_hafnia_less_silica_eV": 0.007, "slab_gap_eV": 3.943, "highest_filled_state_shares": {"O": 0.94, "Si": 0.01, "Hf": 0.05, "Li": 0.0, "Y": 0.0}, "lowest_empty_state_shares": {"O": 0.66, "Si": 0.29, "Hf": 0.0, "Li": 0.04, "Y": 0.0}, "threshold_shift_V": -1.429, "largest_force_left_eV_per_angstrom": 0.089, "dopants": {"Li": {"effective_coordination_number": 3.07, "oxygen_bond_angstrom": 1.927, "share_of_its_oxygens_on_Si": 0.72, "share_of_its_oxygens_on_Hf": 0.44}, "Y": {"effective_coordination_number": 5.02, "oxygen_bond_angstrom": 2.222, "share_of_its_oxygens_on_Si": 0.6, "share_of_its_oxygens_on_Hf": 0.4}}, "Si_O_Si_bridges": 41, "oxygens_on_one_Si": 14, "O_O_bonds": 0}, "structure_from_the_learned_potentials": {"cell_angstrom": [10.5, 10.5, 28.0], "elements": "O O Si O O O O O O Si Si O Si Si Si O O O Si O O O Si O O O Si Si O O Si O O O Si O Si O O Si O O O O O Si O Si O Si Si O O Si Si Si O O O O O Si O O O O Si Si O O O O Hf Hf O Hf O O Hf O Hf O O Hf Hf O Hf O Hf O O O O O O Hf O O O O O Hf O Hf O O Hf Hf O O Hf O O O O O O O O O Hf O O O O Hf O O Hf Hf Hf O O Hf O Hf Hf O O O O O Hf O O Li Li Y O Li Y O Li Li O O Li O", "tags": "10000100011111010100010000011110100100011101110110011100100100010010101011121212111122212122221111112211112121212221212212112212111122222222112211111111111111", "positions_angstrom": [[5.18, 4.15, 10.182], [2.27, 1.735, 8.463], [4.449, 5.534, 6.265], [8.019, 7.15, 5.272], [8.524, 3.012, 6.497], [8.329, 6.285, 12.42], [5.318, 6.712, 5.524], [0.569, 9.319, 8.712], [6.514, 10.289, 7.763], [3.042, 0.804, 9.608], [4.102, 5.833, 13.168], [5.972, 9.247, 9.964], [9.332, 0.382, 13.267], [1.571, 0.898, 12.507], [6.81, 8.898, 8.58], [8.42, 9.562, 13.449], [5.598, 1.404, 5.9], [8.347, 8.98, 9.168], [6.651, 0.181, 6.164], [6.735, 7.722, 7.47], [9.37, 0.597, 7.916], [6.597, 1.596, 14.648], [8.494, 4.187, 7.609], [1.124, 5.967, 8.388], [9.398, 8.479, 6.963], [2.342, 7.92, 7.241], [1.857, 1.486, 6.875], [9.772, 5.71, 12.04], [4.622, 1.045, 9.964], [1.444, 3.846, 10.014], [6.778, 1.74, 12.999], [7.057, 4.287, 8.31], [1.433, 2.472, 12.985], [2.818, 5.676, 6.171], [5.484, 4.293, 8.654], [0.256, 6.902, 12.608], [4.62, 2.615, 6.397], [8.17, 0.663, 5.728], [8.886, 5.684, 7.193], [5.991, 0.312, 10.604], [3.019, 6.957, 12.917], [5.974, 0.516, 12.233], [1.88, 10.378, 6.643], [5.548, 5.813, 12.181], [10.086, 4.288, 12.807], [0.37, 4.737, 9.349], [4.791, 5.529, 7.86], [0.656, 3.648, 13.88], [4.768, 5.756, 14.585], [1.972, 9.331, 7.876], [1.638, 6.504, 6.921], [6.216, 3.133, 12.366], [0.082, 0.272, 12.203], [5.247, 4.255, 11.763], [9.27, 1.555, 6.593], [6.573, 7.714, 5.85], [5.125, 9.234, 14.391], [0.367, 1.914, 6.316], [4.869, 4.063, 5.665], [3.756, 4.303, 12.434], [4.868, 2.918, 7.999], [9.285, 6.987, 6.311], [3.149, 9.836, 8.868], [7.352, 4.045, 14.745], [9.59, 3.572, 8.638], [6.321, 9.27, 5.378], [6.861, 2.944, 15.771], [9.541, 9.507, 8.219], [2.281, 0.936, 11.027], [3.066, 2.214, 6.078], [0.13, 3.106, 15.281], [0.346, 6.641, 5.92], [8.461, 4.074, 18.551], [1.49, 4.272, 18.599], [1.03, 8.05, 18.022], [3.141, 0.684, 21.19], [8.656, 7.935, 18.147], [8.391, 9.775, 20.712], [4.83, 10.18, 18.461], [6.64, 7.37, 22.725], [1.489, 9.925, 18.544], [7.276, 7.482, 15.53], [10.182, 5.532, 19.064], [8.259, 9.859, 18.556], [10.141, 5.931, 21.202], [3.137, 4.557, 22.675], [8.394, 3.267, 22.298], [4.908, 6.162, 17.297], [4.892, 8.518, 22.296], [8.391, 5.508, 17.118], [1.392, 7.047, 20.909], [4.89, 1.802, 20.905], [4.891, 7.05, 20.907], [3.139, 9.808, 22.658], [8.126, 2.62, 16.788], [10.13, 6.746, 17.311], [10.102, 0.219, 19.032], [2.669, 7.968, 15.575], [10.006, 0.68, 14.678], [2.414, 0.075, 13.603], [10.139, 7.37, 22.724], [3.141, 5.93, 21.202], [4.315, 0.34, 16.596], [5.064, 4.348, 18.485], [6.665, 5.823, 19.108], [3.101, 0.595, 19.099], [6.64, 5.934, 21.199], [3.485, 9.758, 15.097], [10.145, 2.117, 22.718], [8.654, 10.47, 16.71], [8.391, 8.521, 22.297], [5.505, 3.263, 16.598], [8.396, 4.526, 20.719], [1.395, 1.801, 20.9], [1.386, 9.773, 20.711], [6.327, 8.952, 17.595], [6.643, 9.813, 22.668], [3.468, 8.695, 18.3], [4.896, 9.774, 20.712], [10.146, 4.559, 22.676], [3.011, 6.967, 17.46], [3.141, 2.114, 22.725], [10.352, 3.049, 18.152], [10.432, 7.473, 15.445], [4.886, 4.523, 20.719], [4.89, 3.266, 22.3], [1.435, 5.608, 17.033], [6.641, 4.56, 22.67], [6.85, 6.982, 17.446], [1.437, 6.811, 14.222], [10.012, 1.652, 16.513], [6.634, 0.472, 19.09], [8.39, 7.05, 20.907], [10.143, 0.682, 21.192], [6.641, 2.12, 22.721], [1.391, 8.517, 22.296], [6.641, 0.684, 21.193], [3.143, 7.367, 22.728], [10.14, 9.811, 22.667], [8.392, 1.801, 20.905], [3.032, 5.775, 19.113], [6.684, 3.319, 18.927], [1.394, 3.266, 22.298], [1.391, 4.522, 20.717], [1.11, 0.322, 16.8], [2.252, 3.565, 11.531], [8.774, 2.038, 10.205], [7.021, 9.619, 15.254], [9.924, 5.547, 10.419], [6.053, 1.544, 8.604], [6.929, 5.946, 14.071], [7.168, 1.204, 10.004], [9.096, 8.036, 12.639], [3.921, 2.241, 16.804], [1.664, 4.875, 14.214], [3.239, 3.373, 18.187], [10.425, 9.491, 15.686], [8.372, 1.601, 12.675]]}, "structure_after_r2SCAN": {"cell_angstrom": [10.5, 10.5, 28.0], "elements": "O O Si O O O O O O Si Si O Si Si Si O O O Si O O O Si O O O Si Si O O Si O O O Si O Si O O Si O O O O O Si O Si O Si Si O O Si Si Si O O O O O Si O O O O Si Si O O O O Hf Hf O Hf O O Hf O Hf O O Hf Hf O Hf O Hf O O O O O O Hf O O O O O Hf O Hf O O Hf Hf O O Hf O O O O O O O O O Hf O O O O Hf O O Hf Hf Hf O O Hf O Hf Hf O O O O O Hf O O Li Li Y O Li Y O Li Li O O Li O", "tags": "10000100011111010100010000011110100100011101110110011100100100010010101011121212111122212122221111112211112121212221212212112212111122222222112211111111111111", "positions_angstrom": [[5.147, 4.088, 10.154], [2.27, 1.735, 8.463], [4.449, 5.534, 6.265], [8.019, 7.15, 5.272], [8.524, 3.012, 6.497], [8.179, 6.212, 12.466], [5.318, 6.712, 5.524], [0.569, 9.319, 8.712], [6.514, 10.289, 7.763], [3.027, 0.791, 9.61], [3.925, 5.659, 13.07], [5.93, 9.186, 9.941], [9.311, 0.282, 13.193], [1.484, 0.826, 12.471], [6.81, 8.898, 8.58], [8.39, 9.51, 13.508], [5.598, 1.404, 5.9], [8.342, 8.989, 9.164], [6.651, 0.181, 6.164], [6.735, 7.722, 7.47], [9.37, 0.597, 7.916], [6.611, 1.535, 14.576], [8.494, 4.187, 7.609], [1.124, 5.967, 8.388], [9.398, 8.479, 6.963], [2.342, 7.92, 7.241], [1.857, 1.486, 6.875], [9.61, 5.711, 11.958], [4.606, 1.024, 9.983], [1.394, 3.882, 10.018], [6.755, 1.652, 12.934], [7.057, 4.287, 8.31], [1.274, 2.405, 12.882], [2.818, 5.676, 6.171], [5.484, 4.293, 8.654], [0.098, 6.885, 12.526], [4.62, 2.615, 6.397], [8.17, 0.663, 5.728], [8.886, 5.684, 7.193], [5.946, 0.229, 10.61], [2.885, 6.779, 12.682], [5.941, 0.393, 12.248], [1.88, 10.378, 6.643], [5.407, 5.681, 12.152], [9.96, 4.254, 12.666], [0.307, 4.744, 9.339], [4.791, 5.529, 7.86], [0.511, 3.604, 13.743], [4.515, 5.628, 14.526], [1.972, 9.331, 7.876], [1.638, 6.504, 6.921], [6.175, 3.019, 12.29], [0.02, 0.168, 12.079], [5.169, 4.119, 11.729], [9.27, 1.555, 6.593], [6.573, 7.714, 5.85], [4.854, 9.175, 14.431], [0.367, 1.914, 6.316], [4.869, 4.063, 5.665], [3.678, 4.091, 12.381], [4.868, 2.918, 7.999], [9.285, 6.987, 6.311], [3.149, 9.836, 8.868], [7.408, 3.95, 14.554], [9.59, 3.572, 8.638], [6.321, 9.27, 5.378], [6.918, 2.903, 15.632], [9.541, 9.507, 8.219], [2.253, 0.917, 11.016], [3.066, 2.214, 6.078], [0.009, 3.097, 15.165], [0.346, 6.641, 5.92], [8.484, 4.065, 18.352], [1.525, 4.282, 18.378], [1.08, 7.988, 17.854], [3.17, 0.667, 20.962], [8.695, 7.929, 17.942], [8.42, 9.759, 20.483], [4.869, 10.264, 18.21], [6.668, 7.354, 22.497], [1.51, 9.878, 18.317], [7.205, 7.48, 15.32], [10.204, 5.514, 18.839], [8.271, 9.848, 18.34], [10.169, 5.915, 20.973], [3.166, 4.541, 22.447], [8.423, 3.25, 22.07], [4.962, 6.198, 17.111], [4.921, 8.502, 22.067], [8.403, 5.497, 16.895], [1.421, 7.031, 20.681], [4.918, 1.786, 20.676], [4.92, 7.033, 20.679], [3.167, 9.791, 22.43], [8.155, 2.567, 16.662], [10.154, 6.725, 17.118], [10.134, 0.235, 18.739], [2.505, 7.882, 15.328], [10.077, 0.676, 14.526], [2.325, 0.044, 13.592], [10.168, 7.353, 22.496], [3.17, 5.914, 20.973], [4.475, 0.523, 16.411], [5.109, 4.361, 18.282], [6.719, 5.802, 18.893], [3.112, 0.53, 18.892], [6.669, 5.917, 20.97], [3.266, 9.783, 15.218], [10.173, 2.101, 22.49], [8.664, 10.432, 16.487], [8.42, 8.505, 22.068], [5.573, 3.339, 16.415], [8.425, 4.509, 20.49], [1.424, 1.785, 20.671], [1.415, 9.757, 20.483], [6.361, 8.956, 17.435], [6.672, 9.797, 22.439], [3.481, 8.85, 17.591], [4.925, 9.758, 20.484], [10.174, 4.543, 22.448], [3.039, 6.933, 17.147], [3.17, 2.097, 22.497], [10.405, 3.034, 17.973], [10.276, 7.442, 15.218], [4.915, 4.507, 20.491], [4.919, 3.25, 22.072], [1.445, 5.59, 16.771], [6.67, 4.544, 22.441], [6.9, 6.99, 17.26], [1.361, 6.729, 14.038], [10.046, 1.584, 16.391], [6.675, 0.5, 18.858], [8.418, 7.034, 20.679], [10.172, 0.666, 20.964], [6.67, 2.104, 22.493], [1.42, 8.501, 22.068], [6.67, 0.668, 20.965], [3.172, 7.351, 22.499], [10.169, 9.795, 22.438], [8.421, 1.785, 20.677], [3.035, 5.823, 18.868], [6.707, 3.32, 18.746], [1.422, 3.25, 22.069], [1.42, 4.506, 20.488], [1.259, 0.267, 16.548], [2.163, 3.419, 11.486], [8.747, 1.776, 10.597], [6.775, 9.631, 15.148], [9.791, 5.571, 10.338], [6.076, 1.562, 8.659], [6.725, 5.834, 14.031], [7.142, 1.118, 10.05], [9.036, 7.731, 13.478], [3.972, 2.364, 16.516], [1.576, 4.791, 14.04], [3.273, 3.391, 17.973], [10.114, 9.421, 15.449], [8.346, 1.5, 12.576]]}, "run_times": ["melt and quench of 2 cells with the learned potential PET-MAD, 64 runs (158 atoms): 1,985 to 5,179 s each on 4 vCPUs (AMD EPYC, Intel Xeon).", "r²SCAN relaxation, 127 runs (158 atoms): 90 to 595 s each on 16 vCPUs (AMD EPYC, Intel Xeon).", "HSE06 single point, 4 runs (158 atoms): 403 to 1,016 s each on 16 vCPUs (AMD EPYC, Intel Xeon)."]}